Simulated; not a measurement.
{"material": "amorphous Ge₄₀Sb₁₄Te₄₆", "nominal_atomic_percent": {"Ge": 40.0, "Sb": 14.0, "Te": 46.0}, "how_its_cells_were_made": "A learned potential (a NEP) cooled 6 melts of about 100 atoms (starting temperature 1200 K) at 0.7 K/ps, under 0.3 GPa, and another, PET-MAD, annealed them. VASP, in r²SCAN+rVV10 without spin, then relaxed each glass's atoms and volume at 0 K. The melts were cooled under a load, which was chosen to bring six trial glasses near their measured densities. So fast a quench leaves more disorder than a real glass has, and the composition may really crystallise or unmix.", "cell": "Number 3 of 6. One cell's values scatter about the glass's.", "atoms_in_the_cell": {"Ge": 40, "Sb": 14, "Te": 46}, "structure": {"method": "A learned potential's quench, last relaxed in r²SCAN+rVV10 by our DFT code.", "cubic_cell_side_angstrom": 14.624, "positions_angstrom": {"Ge": [[7.45, 4.87, 7.72], [13.39, 7.99, 7.37], [2.89, 9.8, 6.77], [2.16, 12.53, 13.72], [0.52, 0.3, 5.02], [1.25, 8.16, 7.68], [12.18, 8.45, 13.33], [9.73, 2.94, 1.88], [4.17, 1.87, 4.23], [7.6, 6.05, 0.65], [12.65, 12.01, 4.12], [14.08, 14.35, 11.62], [9.81, 11.77, 14.06], [8.94, 3.12, 4.32], [3.1, 5.07, 2.75], [0.21, 4.23, 0.94], [12.14, 7.73, 10.84], [8.48, 14.38, 11.91], [1.09, 7.18, 14.19], [10.42, 4.75, 12.66], [10.87, 4.55, 8.77], [12.91, 1.54, 4.14], [7.96, 13.04, 0.71], [5.82, 14.37, 9.19], [4.51, 3.75, 9.62], [12.27, 7.87, 5.03], [2.85, 11.95, 3.02], [7.51, 0.75, 4.55], [2.99, 11.61, 11.52], [6.89, 12.35, 6.17], [5.93, 0.87, 6.92], [12.25, 3.36, 6.93], [12.85, 0.11, 7.83], [4.46, 12.31, 9.63], [4.96, 12.75, 4.17], [2.31, 2.06, 12.07], [8.61, 2.13, 10.96], [5.71, 4.66, 6.03], [7.86, 13.06, 9.92], [5.99, 9.54, 14.15]], "Sb": [[14.11, 12.91, 13.89], [9.09, 9.42, 2.37], [1.3, 8.17, 10.41], [5.1, 8.52, 7.61], [0.33, 0.75, 0.54], [3.52, 6.3, 13.31], [11.77, 14.06, 10.21], [4.15, 2.88, 7.13], [10.03, 5.79, 4.08], [6.38, 3.92, 3.59], [9.19, 9.76, 7.77], [7.74, 4.03, 12.75], [4.29, 6.8, 5.41], [2.34, 12.13, 7.93]], "Te": [[6.35, 13.57, 13.25], [14.0, 12.76, 6.56], [3.0, 3.94, 0.24], [8.7, 12.96, 4.27], [2.93, 9.59, 4.18], [13.98, 5.5, 13.29], [11.33, 10.88, 1.45], [14.48, 2.16, 7.73], [13.29, 5.87, 9.14], [0.86, 6.61, 2.21], [1.85, 5.9, 6.53], [2.22, 4.52, 10.52], [0.74, 11.01, 10.21], [7.3, 6.69, 3.32], [11.3, 2.24, 10.67], [11.13, 10.68, 12.05], [12.87, 4.23, 4.51], [5.62, 0.18, 2.59], [14.16, 2.13, 12.67], [1.7, 14.62, 10.28], [6.59, 10.78, 10.11], [6.33, 5.65, 9.93], [10.61, 14.28, 13.44], [0.42, 13.11, 2.84], [0.01, 9.48, 13.69], [8.3, 2.39, 8.23], [3.82, 9.01, 11.45], [8.6, 8.41, 14.33], [9.5, 6.39, 7.03], [11.04, 1.09, 6.08], [3.06, 0.24, 14.44], [9.4, 12.65, 7.86], [1.77, 2.67, 3.51], [6.92, 9.64, 5.75], [6.62, 10.93, 1.81], [7.83, 2.18, 0.26], [3.48, 14.27, 5.9], [4.87, 7.45, 0.92], [11.7, 1.12, 1.84], [3.13, 10.73, 0.71], [10.73, 10.03, 5.4], [12.12, 9.69, 8.99], [5.24, 1.6, 11.01], [10.49, 5.32, 0.96], [13.91, 9.62, 3.83], [9.66, 6.85, 11.11]]}}, "density": {"method": "The volume that VASP's r²SCAN+rVV10 gave after the learned potential's quench.", "known_error": "It was about 4% under the measured density in 32 chalcogenide glasses and films.", "g_per_cm3": 5.56}, "thermal_conductivity": {"method": "Calculated by the harmonic theory of Allen and Feldman, in r²SCAN+rVV10 without spin, by our plane-wave PAW DFT code. That relaxed the cell's atoms again at its volume, to 0.003 eV/Å, and found its force constants by perturbation theory, at 300 eV and Γ. They were interpolated to 4×4×4 wavevectors. The long-ranged forces of the Born charges are left out in this cell, where the filled and empty levels at that k-point, which may be a defect's, lie within 0.5 eV, and the levels there are smeared by 0.05 eV. A mode's diffusivity sums its couplings to the others by the heat flux, and we gave that sum's delta function a Gaussian's standard deviation of 0.31 meV, which is four spacings of the lower half of the modes. The modes have Bose–Einstein statistics, and the structure is frozen at every temperature. Anharmonicity, the long free paths of sound waves, any electrons' heat and a film's interfaces are left out.", "known_error": "It usually reads low, and it failed its check on changes. For about 35 chalcogenide glasses and films at room temperature, it gave a median of about 0.75 of the measured value, and 0.6 to 1.15 for eight in ten. Most bulk selenides read about 0.7, as did Ge₂Sb₂Te₅, the best-measured film, while one laboratory's films and two Te-rich glasses mostly read high. It followed the changes among bulk Ge–Ga–Se glasses, but among like tellurides it did worse than assuming none. Other temperatures are unchecked, and many such glasses soften or crystallise below 600 K.", "at_300_k_w_per_m_k": 0.159, "along_x_y_and_z_at_300_k_w_per_m_k": [0.15, 0.157, 0.171], "by_temperature_w_per_m_k": {"100 K": 0.149, "150 K": 0.155, "200 K": 0.157, "250 K": 0.159, "300 K": 0.159, "400 K": 0.16, "500 K": 0.16, "600 K": 0.16}}, "run_times": ["r²SCAN+rVV10 relaxation, perturbation theory and Allen–Feldman sums in our DFT code (100 atoms): 997 s on 16 vCPUs (AMD EPYC)."]}